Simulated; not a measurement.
{"formula": "YAsO4", "space_group": "I4_1/amd", "property": "quasiparticle band gap", "method": {"name": "G₀W₀ from r²SCAN, without phonons or spin–orbit coupling, but for the values that name the coupling", "program": "dft", "known_error": "In our tests on 11 crystals to which it gave over 7 eV, G₀W₀ from r²SCAN missed the measured band gap by 0.45 eV on average and by up to 0.9, and was too wide in all five oxides and too narrow in three of four fluorides."}, "notes": ["For the gap with spin–orbit coupling, each band edge is moved as the coupling moves it in r²SCAN.", "Excitons absorb light below this gap: by some tens of meV in a covalent semiconductor, by up to several tenths of an eV in an oxide, and by 1 to 4 eV where molecular ions or separate groups, such as NO₂⁻ or VO₄³⁻, hold them.", "The DFT code gives the quasiparticle levels, and our own scripts extrapolate them in plane waves and k-points and interpolate them onto a denser mesh of k-points.", "Coordinates of k are in the reciprocal axes of the conventional cell."], "caution": "Some of these results are doubtful; see the notes after them.", "values": {"band_gap_eV": 7.19, "gap_type": "direct, or nearly so", "valence_top_at": "Γ", "conduction_bottom_at": "Γ", "least_direct_gap_eV": 7.19, "numerical_error_eV": 0.07, "quasiparticle_weight_at_valence_top": 0.78, "quasiparticle_weight_at_conduction_bottom": 0.84, "gap_between_the_same_states_in_r²SCAN_eV": 4.87, "gap_between_the_same_states_with_bare_exchange_eV": 15.2, "band_gap_with_spin_orbit_eV": 7.19, "least_direct_gap_with_spin_orbit_eV": 7.19}, "structure": {"origin_choice": 2, "cell": {"a": 7.067, "c": 6.297}, "sites": [["Y", "4a", 0, 0.75, 0.125], ["As", "4b", 0, 0.25, 0.375], ["O", "16h", 0, 0.0686, 0.2008]], "relaxed_in": "r²SCAN", "starting_structure": "a calculated one from the Materials Project"}, "ground_state": {"method": "r²SCAN", "program": "dft", "energy_above_hull_meV_per_atom": 0, "band_gap_eV": 4.87, "magnetic_order": "none"}, "notes_on_the_results": {"notes": ["Other k-points, in another valley or along a flat band, lie so near an edge in energy that whether the gap is direct is too close to tell. Taken at face value, the valence band is about as high at a point near k = (0, 0, 0.25) as at Γ.", "On 64 k-points, with the screening and the empty bands cut off at 100 eV, G₀W₀'s gap is an unconverged 6.94 eV. Extrapolating the mesh, from 32 and 64 points, changes that by −0.01 eV. Extrapolating the basis, by runs with harder PAW files and cutoffs of up to 260 eV on a coarser mesh, and by a remainder that is fitted to higher cutoffs in small cells, changes it by +0.26 eV. The numerical error is about ±0.07 eV, mostly from the basis.", "Spin–orbit coupling changes r²SCAN's gap by under 0.02 eV."]}, "run_times": {"this_property": ["G₀W₀@r²SCAN quasiparticle energies with their ground state, 5 runs (12 atoms): from 10 s (4 k-points, 407 bands, 100 eV screening cutoff) to 61 s (4 k-points, 1,547 bands, 260 eV screening cutoff) on 4 vCPUs (AMD EPYC), summing to 2.5 min.", "G₀W₀@r²SCAN quasiparticle energies with their ground state (12 atoms, 4×4×4 k-mesh, 407 bands, 100 eV screening cutoff): 21 s on 16 vCPUs (AMD EPYC).", "r²SCAN single point with band energies, 2 runs (12 atoms, 4×4×4 k-mesh): 6 s (bands at 10 k-points) and 6 s (bands at 1 k-point) on 4 vCPUs (AMD EPYC).", "r²SCAN+SOC single point with band energies (12 atoms, 4×4×4 k-mesh, with a search for the band edges over many further k-points): 8 s on 16 vCPUs (AMD EPYC).", "Together these used 18 vCPU-minutes."]}}